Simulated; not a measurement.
{"property": "XPS core-level shifts at a defect", "host": "germanium", "formula": "Ge", "space_group": "Fd-3m", "defect": "As on a site of Ge next to Ga on a site of Ge", "symbol": "As_Ge–Ga_Ge(0)", "charge": 0, "series": ["Core-level shifts of As in germanium", "Core-level shifts of Ga in germanium", "Core-level shifts of the host's atoms around a guest on a site of Ge next to Ga on a site of Ge in germanium"], "method": "Every value is calculated by DFT, and not measured, in the plane-wave PAW program VASP 6.6.1. The cell has 216 sites, on the measured lattice (at 298 K, doi:10.1107/S0021889875010965), with one mean-value k-point, a cutoff of 410 eV, a finer grid for the density than usual and the PAW files As_GW, Ga_d_GW and Ge_GW. The Ge that gets a hole has Ge_d_GW instead, whose d shell is in the valence, both with the hole and without, but not in the relaxation or the table of atoms. The start is the lowest state of this charge in an earlier search of many sites, shapes and spins, in r²SCAN and HSE06. Its relaxation is in the meta-GGA r²SCAN, as a closed shell. That state's bonds, charges and core levels are used to choose at most three atoms, within 5.5 Å of the defect. On that structure, r²SCAN, the screened hybrid HSE06 and the GGA PBEsol give each one's binding energy as the difference of two total energies (ΔSCF), without and with a whole core hole. Its electron leaves the cell, the valence electrons relax, and the atoms and the other core electrons are held. The hole has no spin, and there is no spin–orbit coupling. Such an energy holds a constant of the PAW file, so only its shift is given, from a reference in the same supercell. Our own code aligns each cell with the perfect one by its far atoms' core levels, and takes out the potential of a charged defect's images, as Kumagai and Oba's point charges (Phys. Rev. B 89, 195205) in the crystal's calculated static permittivity. Bader charges are from critic2, with the smooth valence density summed in the whole density's basins, so they can differ from all-electron ones. The warm-ups start from neutral atoms' density, which in a charged cell draws a harmless warning from VASP's mixer (BRMIX).", "definitions": "A positive shift is to a higher binding energy. It's that between two peaks of one sample, with one Fermi level, in the limit of few defects. A defect that moves the Fermi level also moves all the peaks together, which isn't counted. A charged defect's own potential is counted, with no screening by free carriers or by a nearby defect of the other sign. The initial-state part is from the Kohn–Sham core level in the ground state, and the screening part is the rest, which is negative where the electrons screen the hole better than at the reference. The final state is the one that an SCF with a closed shell reached, and there are no satellites, widths or intensities. Few atoms lie beside a dilute defect, so a shift doesn't show that its peak could be seen. A small v is a vacancy.", "lab_check": "This method missed its lab check, whose mark was a mean miss of 25%. On 36 shifts of a host's atom with one or two known bonds changed, r²SCAN's mean miss was 0.63 eV, or 56% of the measured shifts' mean size (59% in HSE06 and 52% in PBEsol). Of the 34 that were measured at 0.3 eV or more, it gave 33 the right sign and 1 almost no shift, but it gave the smaller shift of Si–H in silicon the wrong sign. All are lines of O, C, Si, Ge or As, so no metal's line was checked, and none was measured at a lone defect in a bulk crystal. They are of the same bond at a surface, at an interface or in a film, where its strain, screening and charge differ. Our shift was too large in 13 of the 14 where our defect was charged (mostly O–H), and too small in 15 of the 22 where it was neutral. On 6 shifts between two forms of a guest, mostly in heavily doped or implanted samples, r²SCAN's mean miss was 2.55 eV (89%), with every sign right. Most of that miss is from two shifts in SiO₂ between forms of opposite charge, which it made about 2.5 times too large.", "known_error": "In our tests in r²SCAN, a cell about twice as large moved 35 shifts at 16 charged defects by a mean 0.02 eV (1.5% of their mean size) and at most 0.08, and 12 shifts at 6 neutral ones by a mean 0.04 eV (6%) and at most 0.15, at a deep defect in silicon. A cutoff of 600 eV with harder PAW files for the light elements moved 20 shifts by a mean 0.01 eV (0.7%). Like atoms' core levels in the perfect cells differ by up to 0.04 eV, and mostly by under 0.01, so a shift of under 0.1 eV means little. Searching 61 defects again, with three times the random moves, found a lower state at 7 of their 183 stable charges (4%).", "notes": ["With one k-point, atoms that should be alike beside a deep defect in silicon can differ in their places and shifts, and the most shifted of them is the one given. This host's narrow gap probably gives it the same error.", "This PAW file for As freezes the shallow 3d shell that holds the hole, which can put its shifts off, above all beside O or F. "], "lines": [{"line": "As 3d", "atom": "As1", "which": "the defect's own As", "neighbours_in_r²SCAN": "3 Ge at 2.48 Å and 1 Ga at 2.50 Å", "Bader_charge_in_r²SCAN_e": -0.48, "against": "the line of As_Ge(+1) in the same crystal", "note": "With the hole in the reference the lowest empty level lies only 0.17 eV in PBEsol above the highest filled one, at this k-point. So some charge may have fallen towards that hole, or another final state may lie close by, and this shift is less sure.", "shift_eV": {"r²SCAN": -0.47, "HSE06": -0.48, "PBEsol": -0.43}, "agreement_between_methods": "The three methods agree on the sign. They span 0.05 eV, or 11% of their mean size.", "parts_in_r²SCAN_eV": {"initial_state": -0.52, "screening": 0.05}, "alignment_and_images_included_in_r²SCAN_eV": -0.15, "reference_sites_in_r²SCAN": [{"neighbours": "4 Ge at 2.49 to 2.50 Å", "Bader_charge_e": -0.42}]}, {"line": "Ga 2p", "atom": "Ga2", "which": "the defect's own Ga", "neighbours_in_r²SCAN": "3 Ge at 2.42 Å and 1 As at 2.50 Å", "Bader_charge_in_r²SCAN_e": 0.42, "against": "the line of Ga_Ge(-1) in the same crystal", "shift_eV": {"r²SCAN": 0.53, "HSE06": 0.54, "PBEsol": 0.47}, "agreement_between_methods": "The three methods agree on the sign. They span 0.07 eV, or 14% of their mean size.", "parts_in_r²SCAN_eV": {"initial_state": 0.47, "screening": 0.06}, "alignment_and_images_included_in_r²SCAN_eV": 0.15, "reference_sites_in_r²SCAN": [{"neighbours": "4 Ge at 2.42 to 2.43 Å", "Bader_charge_e": 0.34}]}, {"line": "Ge 2p", "atom": "Ge7", "which": "the Ge whose bonds the defect changes most, or one of several such, which is on or near a site of its own, 2.5 Å from the nearest part of the defect", "neighbours_in_r²SCAN": "3 Ge at 2.45 to 2.46 Å and 1 As at 2.48 Å", "Bader_charge_in_r²SCAN_e": 0.11, "against": "the line of Ge in the perfect crystal", "shift_eV": {"r²SCAN": 0.31, "HSE06": 0.32, "PBEsol": 0.27}, "agreement_between_methods": "The three methods agree on the sign. They span 0.05 eV, or 17% of their mean size.", "parts_in_r²SCAN_eV": {"initial_state": 0.29, "screening": 0.02}, "alignment_and_images_included_in_r²SCAN_eV": 0.01, "reference_sites_in_r²SCAN": [{"neighbours": "4 Ge at 2.45 Å", "Bader_charge_e": 0.0}]}], "structure_in_r²SCAN": {"shape": "One As lies on a 4-fold site of Ge, with 3 Ge at 2.48 Å and 1 Ga at 2.50 Å. One Ga lies on a 4-fold site of Ge, with 3 Ge at 2.42 Å and 1 As at 2.50 Å. Those two atoms are 2.50 Å apart.", "largest_force_eV_per_Å": 0.03, "triplet_above_the_closed_shell_at_this_structure_and_k_point_eV": 0.68, "nearest_and_most_shifted_atoms": {"columns": "atom, x, y and z (Å from the defect's middle), Bader charge (e), and initial-state shift (eV; As 3d, Ga 2p and Ge 2p) from its own site in the perfect crystal, or for one of the defect's own atoms from its reference. The initial-state shifts of Ge are rough here, with the d shell frozen, which has moved them by up to 0.6 eV, or more than their size", "rows": ["As1 -0.723 -0.723 -0.723 -0.48 -0.52", "Ga2 0.723 0.723 0.723 +0.42 +0.47", "Ge3 2.090 -0.735 2.086 -0.09 -0.34", "Ge4 -0.735 2.091 2.086 -0.09 -0.34", "Ge5 2.089 2.090 -0.737 -0.09 -0.32", "Ge6 0.686 -2.162 -2.163 +0.11 +0.35", "Ge7 -2.162 0.687 -2.163 +0.11 +0.36", "Ge8 -2.164 -2.164 0.688 +0.11 +0.34", "Ge9 3.504 3.505 0.668 +0.00 -0.07", "Ge10 3.505 0.665 3.508 +0.00 -0.07", "Ge11 0.664 3.506 3.509 +0.00 -0.07", "Ge12 2.100 -3.552 -0.707 +0.00 +0.06", "Ge13 -3.552 2.101 -0.707 +0.00 +0.06", "Ge14 -3.552 -0.706 2.102 +0.00 +0.06", "Ge15 -0.707 -3.552 2.102 +0.00 +0.06", "Ge16 2.102 -0.706 -3.554 +0.00 +0.06"]}, "references": {"As_Ge(+1)": "One As lies on a 4-fold site of Ge, with 4 Ge at 2.49 to 2.50 Å.", "Ga_Ge(-1)": "One Ga lies on a 4-fold site of Ge, with 4 Ge at 2.42 to 2.43 Å."}, "primitive_cell_Å": ["0.0000 2.8289 -2.8289", "-2.8285 -2.8288 0.0000", "0.0000 2.8289 2.8289"], "supercell_matrix": [[3, 6, 3], [3, 0, 3], [3, 0, -3]], "nearest_image_Å": 17}, "run_times": ["r²SCAN relaxation in VASP, with core levels and a triplet's single point, 3 runs (216 atoms): 1,334 to 1,562 s each on 16 vCPUs (AMD EPYC).", "r²SCAN relaxation of the perfect cell in VASP, with core levels (216 atoms): 403 s on 16 vCPUs (AMD EPYC).", "r²SCAN single point in VASP, and its Bader charges in critic2, 4 runs (216 atoms): 732 to 1,346 s each on 16 vCPUs (AMD EPYC, Intel Xeon).", "r²SCAN single points without a core hole and with each, in VASP, from a semilocal warm-up, 5 runs (216 atoms): 986 to 1,318 s each on 16 vCPUs (AMD EPYC, Intel Xeon).", "HSE06 single point without a core hole, in VASP, from a semilocal warm-up, 6 runs (216 atoms): 1,335 to 2,683 s each on 16 vCPUs (AMD EPYC, Intel Xeon).", "HSE06 single point with a core hole, in VASP, from a semilocal warm-up, 6 runs (216 atoms): 1,425 to 2,948 s each on 16 vCPUs (AMD EPYC, Intel Xeon).", "PBEsol single points without a core hole and with each, in VASP, from a semilocal warm-up, 5 runs (216 atoms): 379 to 736 s each on 16 vCPUs (AMD EPYC, Intel Xeon).", "PBEsol single point without a core hole, in VASP, from a semilocal warm-up (216 atoms): 180 s on 16 vCPUs (AMD EPYC)."]}